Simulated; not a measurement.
{"material": "amorphous SiO₂/largely crystalline HfO₂ with an oxide layer of 50% Mg and 50% U", "family": "dipole layers between amorphous silica and largely crystalline hafnia", "design": {"dopant": "U", "codopant": "Mg", "share": 50}, "added_cations_1e14_per_cm2": {"Mg": 3.63, "U": 3.63}, "method": "Learned potentials made this structure. NEP89 quenched the two films, and PET-MAD relaxed them, and then, with every mass set to 25 u, melted the middle of the stack at 5000 K, held it at 3200 K for 4.5 ps, cooled it to 1400 K in 9 ps and then to 100 K, and relaxed it. r²SCAN at 500 eV (PAW, Γ point, dipole correction) then relaxed it for up to 12 steps, towards 0.12 eV/Å. Atoms tagged 0 stayed where the potentials put them, and those tagged 2 moved as one body. The undoped stacks' and crystalline oxides' values were calculated beforehand in the DFT code, with the same PAW files. A threshold shift is the vacuum step of a blank, which is the same stack with a layer of HfO₂, less this stack's.", "check_against_measurements": "This method missed its check: for six elements, differences between mean shifts were 0.32 V off, where 0.25 was allowed and predicting no change gives 0.44. That supports a large change's direction, and not its size. The other quantities are unchecked. No measured shift was compared for U.", "limits": "There is no silicon channel, gate metal or fixed charge, and the layer was put at the interface by hand. The potentials have no explicit long-range electrostatics. PET-MAD's energies favour large dipoles more than r²SCAN's do, so it probably exaggerates differences between layers. The slab's free faces can set its gap. The melt's height is fixed by an assumed volume for each oxide, which the added thickness mostly repeats.", "note": "This is one small glass. Its step scatters from glass to glass by 0.6 to 1.2 V, depending on the layer, so only the mean of many is a prediction. A state's shares are as the DFT code divides it among the atoms, and another division would give other shares.", "zero_of_the_shifts": "The blank only adds HfO₂ to HfO₂, which should shift nothing, yet its vacuum step lies 0.26 ± 0.05 V from that of the stack with no layer, for an unknown cause. So the zero of these shifts is unsure by about that much, and those from the blank were mostly more negative than the measured ones.", "threshold_shift_of_all_cells_V": {"mean": -0.366, "standard_error": 0.068, "cells": 126, "mean_from_the_stack_with_no_layer": -0.092}, "r2SCAN": {"vacuum_step_hafnia_less_silica_eV": -1.164, "slab_gap_eV": 1.963, "highest_filled_state_shares": {"Si": 0.0, "O": 0.91, "Hf": 0.04, "Mg": 0.0, "U": 0.05}, "lowest_empty_state_shares": {"Si": 0.0, "O": 0.1, "Hf": 0.0, "Mg": 0.0, "U": 0.9}, "threshold_shift_V": -0.702, "largest_force_left_eV_per_angstrom": 0.09, "dopants": {"Mg": {"effective_coordination_number": 4.98, "oxygen_bond_angstrom": 2.08, "share_of_its_oxygens_on_Si": 0.32, "share_of_its_oxygens_on_Hf": 0.68}, "U": {"effective_coordination_number": 5.27, "oxygen_bond_angstrom": 2.053, "share_of_its_oxygens_on_Si": 0.04, "share_of_its_oxygens_on_Hf": 0.87}}, "Si_O_Si_bridges": 43, "oxygens_on_one_Si": 10, "O_O_bonds": 0}, "structure_from_the_learned_potentials": {"cell_angstrom": [10.5, 10.5, 29.0], "elements": "Si O O O O Si O Si O O O O O O O O Si O O O O Si Si O Si Si Si Si O O O O O O O O O Si O O O Si Si O O O Si O Si Si Si Si O O Si O O O O O O O Si Si O O Si Si O Si O O O O O O O Hf O O O O O O Hf Hf Hf Hf Hf Hf Hf O O Hf Hf Hf Hf Hf Hf Hf Hf Hf Hf O O O O O Hf O O O Hf O O Hf O O O O O O O O O O O O O Hf O O Hf O O O O O Hf O O O O O O O O Mg U O O O Mg Mg O O O O U U O Mg O O O O O U", "tags": "000001100110010111111111100010001000000110111110011101001001010011111110221112121112121112222121111112212212211121221112221222122211222211122112111111111111111111111111", "positions_angstrom": [[9.438, 1.567, 7.18], [3.667, 6.087, 7.339], [10.252, 8.343, 5.559], [7.912, 2.169, 7.333], [0.241, 3.894, 8.461], [10.088, 9.296, 11.753], [2.963, 3.962, 15.128], [0.986, 3.529, 7.088], [6.335, 0.138, 7.094], [6.321, 5.645, 11.353], [5.564, 2.962, 11.31], [3.45, 8.221, 8.863], [4.907, 9.695, 5.202], [1.4, 2.131, 10.641], [9.073, 8.654, 8.059], [1.799, 4.314, 12.082], [2.346, 5.558, 11.198], [7.289, 1.027, 11.204], [1.366, 5.71, 9.906], [4.804, 0.343, 10.869], [3.594, 9.43, 12.808], [6.188, 7.012, 10.482], [5.137, 4.539, 11.568], [3.64, 6.823, 14.498], [10.407, 5.105, 9.518], [6.342, 1.71, 7.45], [2.511, 9.424, 8.273], [1.383, 8.343, 5.763], [8.642, 9.544, 12.463], [2.467, 2.821, 7.21], [5.47, 8.047, 7.143], [5.261, 2.635, 6.633], [8.076, 3.738, 13.086], [9.355, 0.16, 6.399], [1.267, 4.969, 6.414], [10.402, 2.577, 6.324], [9.43, 6.233, 8.799], [3.481, 10.419, 5.614], [10.253, 1.352, 8.574], [1.81, 10.346, 9.37], [5.481, 6.457, 9.148], [2.72, 5.62, 6.093], [2.963, 2.393, 14.669], [9.642, 4.626, 10.902], [5.937, 1.859, 9.005], [5.257, 8.15, 11.143], [1.357, 2.78, 12.129], [7.583, 8.795, 5.814], [6.082, 9.27, 6.279], [5.878, 1.534, 10.562], [4.885, 9.544, 11.894], [9.039, 7.701, 9.364], [2.229, 6.995, 5.329], [10.287, 0.214, 10.98], [9.071, 9.065, 6.47], [2.196, 9.582, 5.044], [7.349, 2.0, 19.18], [1.453, 8.596, 7.369], [3.56, 4.339, 5.426], [7.585, 7.678, 10.07], [3.37, 10.364, 7.255], [10.028, 8.186, 10.548], [4.518, 7.212, 8.152], [3.714, 2.834, 6.113], [10.338, 2.846, 12.749], [7.624, 1.154, 13.849], [7.492, 0.153, 12.576], [9.454, 4.302, 12.51], [2.268, 2.061, 13.236], [0.67, 0.903, 9.841], [6.163, 1.113, 16.658], [3.457, 1.497, 5.183], [0.293, 9.769, 21.929], [3.797, 1.995, 22.138], [0.713, 5.296, 17.619], [8.171, 10.43, 18.072], [3.904, 8.596, 18.054], [7.296, 0.523, 23.518], [0.544, 0.18, 17.648], [7.292, 9.768, 21.931], [5.406, 0.497, 19.822], [5.512, 3.362, 20.372], [0.461, 2.74, 18.348], [5.544, 6.93, 23.949], [7.193, 4.876, 16.777], [3.795, 0.521, 23.517], [9.137, 1.809, 18.121], [4.519, 5.211, 14.958], [3.812, 9.809, 19.727], [2.044, 8.36, 22.414], [9.045, 3.113, 22.434], [9.043, 4.487, 23.903], [2.046, 1.673, 23.953], [5.418, 1.914, 18.372], [5.545, 8.36, 22.414], [0.182, 4.401, 19.527], [2.021, 1.602, 17.874], [2.339, 8.134, 13.637], [4.086, 10.418, 15.755], [3.802, 4.303, 19.816], [7.419, 4.067, 19.72], [7.294, 5.779, 23.528], [3.794, 5.78, 23.528], [5.323, 8.349, 20.23], [9.044, 6.928, 23.949], [5.543, 9.734, 23.881], [9.334, 5.841, 19.745], [2.042, 4.487, 23.902], [5.546, 3.111, 22.434], [1.999, 8.573, 20.248], [4.931, 4.422, 13.158], [1.97, 3.793, 20.32], [0.294, 5.779, 23.527], [0.04, 8.211, 18.085], [3.792, 4.519, 21.948], [0.295, 0.523, 23.517], [9.618, 0.676, 19.922], [6.13, 9.849, 12.879], [10.071, 5.429, 13.52], [0.293, 4.521, 21.947], [5.544, 4.488, 23.902], [7.295, 4.521, 21.948], [7.067, 8.276, 17.827], [0.295, 1.998, 22.138], [9.047, 9.732, 23.882], [2.043, 6.929, 23.947], [3.832, 5.011, 10.746], [3.795, 7.243, 22.132], [0.293, 7.242, 22.13], [9.045, 8.358, 22.414], [6.363, 4.044, 15.242], [6.963, 5.981, 18.898], [2.046, 3.112, 22.434], [9.045, 1.672, 23.956], [7.294, 7.242, 22.131], [7.296, 1.997, 22.139], [2.21, 1.589, 15.859], [8.732, 6.253, 16.644], [8.816, 7.285, 18.511], [5.547, 1.672, 23.956], [2.046, 9.734, 23.882], [3.908, 6.065, 19.053], [9.186, 3.265, 20.352], [3.79, 9.768, 21.929], [5.712, 9.298, 15.625], [2.451, 9.377, 15.377], [0.868, 7.254, 15.303], [6.349, 2.906, 13.655], [7.548, 10.238, 16.101], [2.379, 6.87, 12.067], [5.983, 3.863, 18.042], [4.417, 1.637, 14.605], [7.443, 0.096, 20.052], [9.117, 2.377, 14.396], [9.095, 9.233, 15.667], [8.564, 3.846, 17.94], [3.562, 2.921, 18.386], [9.039, 8.575, 20.198], [0.189, 5.492, 15.65], [0.352, 9.694, 19.657], [2.138, 0.563, 19.685], [0.589, 9.097, 16.313], [0.659, 8.973, 12.868], [3.86, 0.511, 17.683], [10.042, 3.743, 15.568], [5.527, 6.141, 16.541], [8.871, 1.48, 16.162], [5.385, 7.311, 18.363]]}, "structure_after_r2SCAN": {"cell_angstrom": [10.5, 10.5, 29.0], "elements": "Si O O O O Si O Si O O O O O O O O Si O O O O Si Si O Si Si Si Si O O O O O O O O O Si O O O Si Si O O O Si O Si Si Si Si O O Si O O O O O O O Si Si O O Si Si O Si O O O O O O O Hf O O O O O O Hf Hf Hf Hf Hf Hf Hf O O Hf Hf Hf Hf Hf Hf Hf Hf Hf Hf O O O O O Hf O O O Hf O O Hf O O O O O O O O O O O O O Hf O O Hf O O O O O Hf O O O O O O O O Mg U O O O Mg Mg O O O O U U O Mg O O O O O U", "tags": "000001100110010111111111100010001000000110111110011101001001010011111110221112121112121112222121111112212212211121221112221222122211222211122112111111111111111111111111", "positions_angstrom": [[9.438, 1.567, 7.18], [3.667, 6.087, 7.339], [10.252, 8.343, 5.559], [7.912, 2.169, 7.333], [0.241, 3.894, 8.461], [10.159, 9.265, 11.711], [2.985, 3.813, 15.059], [0.986, 3.529, 7.088], [6.335, 0.138, 7.094], [6.351, 5.526, 11.261], [5.568, 2.841, 11.333], [3.45, 8.221, 8.863], [4.907, 9.695, 5.202], [1.402, 2.175, 10.57], [9.073, 8.654, 8.059], [1.824, 4.306, 12.087], [2.392, 5.502, 11.146], [7.313, 0.917, 11.114], [1.363, 5.688, 9.903], [4.822, 0.228, 10.856], [3.695, 9.346, 12.887], [6.214, 6.935, 10.455], [5.149, 4.445, 11.494], [3.542, 6.644, 14.521], [10.402, 5.1, 9.503], [6.342, 1.71, 7.45], [2.511, 9.424, 8.273], [1.383, 8.343, 5.763], [8.712, 9.465, 12.416], [2.467, 2.821, 7.21], [5.47, 8.047, 7.143], [5.261, 2.635, 6.633], [8.048, 3.64, 12.998], [9.355, 0.16, 6.399], [1.267, 4.969, 6.414], [10.402, 2.577, 6.324], [9.43, 6.233, 8.799], [3.481, 10.419, 5.614], [10.253, 1.352, 8.574], [1.826, 10.355, 9.368], [5.505, 6.434, 9.106], [2.72, 5.62, 6.093], [3.015, 2.266, 14.544], [9.613, 4.586, 10.85], [5.906, 1.83, 8.998], [5.244, 8.024, 11.142], [1.361, 2.775, 12.074], [7.583, 8.795, 5.814], [6.082, 9.27, 6.279], [5.878, 1.431, 10.535], [4.927, 9.432, 11.883], [9.047, 7.697, 9.355], [2.229, 6.995, 5.329], [10.347, 0.216, 10.998], [9.071, 9.065, 6.47], [2.196, 9.582, 5.044], [7.424, 1.899, 19.022], [1.453, 8.596, 7.369], [3.56, 4.339, 5.426], [7.606, 7.648, 10.093], [3.37, 10.364, 7.255], [10.083, 8.182, 10.494], [4.518, 7.212, 8.152], [3.714, 2.834, 6.113], [10.342, 2.823, 12.687], [7.645, 1.051, 13.756], [7.546, 0.051, 12.486], [9.412, 4.244, 12.441], [2.263, 1.981, 13.136], [0.685, 0.912, 9.826], [6.177, 0.972, 16.495], [3.457, 1.497, 5.183], [0.387, 9.623, 21.748], [3.892, 1.849, 21.956], [0.767, 5.237, 17.486], [8.212, 10.325, 17.946], [4.034, 8.471, 17.859], [7.39, 0.376, 23.337], [0.574, 0.102, 17.519], [7.386, 9.622, 21.75], [5.484, 0.383, 19.675], [5.59, 3.232, 20.192], [0.551, 2.657, 18.162], [5.638, 6.783, 23.768], [7.28, 4.723, 16.591], [3.89, 0.375, 23.335], [9.224, 1.704, 17.986], [4.528, 5.082, 14.894], [3.899, 9.686, 19.545], [2.138, 8.214, 22.232], [9.139, 2.967, 22.252], [9.137, 4.341, 23.721], [2.14, 1.526, 23.772], [5.502, 1.798, 18.22], [5.639, 8.213, 22.232], [0.27, 4.287, 19.377], [2.102, 1.494, 17.747], [2.374, 8.023, 13.595], [4.144, 10.311, 15.615], [3.894, 4.184, 19.642], [7.505, 3.958, 19.557], [7.388, 5.633, 23.347], [3.888, 5.634, 23.346], [5.412, 8.219, 20.033], [9.138, 6.782, 23.767], [5.637, 9.588, 23.699], [9.385, 5.699, 19.599], [2.136, 4.341, 23.721], [5.64, 2.965, 22.253], [2.094, 8.451, 20.061], [4.91, 4.391, 13.078], [2.067, 3.653, 20.134], [0.388, 5.632, 23.345], [0.133, 8.103, 17.934], [3.886, 4.373, 21.767], [0.389, 0.376, 23.335], [9.693, 0.552, 19.791], [6.218, 9.712, 12.803], [10.021, 5.398, 13.431], [0.387, 4.374, 21.766], [5.638, 4.341, 23.721], [7.389, 4.375, 21.766], [7.188, 8.159, 17.634], [0.389, 1.852, 21.957], [9.141, 9.586, 23.7], [2.137, 6.782, 23.766], [3.844, 4.884, 10.652], [3.889, 7.097, 21.95], [0.388, 7.096, 21.949], [9.139, 8.212, 22.232], [6.372, 3.858, 15.134], [7.06, 5.886, 18.734], [2.14, 2.965, 22.252], [9.14, 1.525, 23.774], [7.388, 7.096, 21.949], [7.39, 1.851, 21.958], [2.326, 1.407, 15.729], [8.829, 6.133, 16.457], [8.915, 7.137, 18.346], [5.641, 1.526, 23.774], [2.14, 9.588, 23.7], [4.009, 5.932, 18.845], [9.285, 3.123, 20.16], [3.884, 9.622, 21.747], [5.756, 9.164, 15.502], [2.504, 9.251, 15.335], [0.856, 7.191, 15.171], [6.296, 2.751, 13.542], [7.594, 10.097, 15.99], [2.523, 6.834, 11.98], [6.068, 3.764, 17.887], [4.486, 1.556, 14.418], [7.509, 0.015, 19.919], [9.102, 2.296, 14.289], [9.15, 9.127, 15.536], [8.643, 3.735, 17.782], [3.653, 2.804, 18.208], [9.134, 8.433, 20.018], [0.234, 5.403, 15.508], [0.429, 9.572, 19.491], [2.21, 0.44, 19.534], [0.632, 9.017, 16.174], [0.727, 8.908, 12.819], [3.921, 0.37, 17.571], [10.04, 3.676, 15.44], [5.66, 6.051, 16.35], [8.91, 1.376, 16.034], [5.488, 7.183, 18.174]]}, "run_times": ["melt and quench of 2 cells with the learned potential PET-MAD, 64 runs (168 atoms): 2,465 to 4,937 s each on 4 vCPUs (AMD EPYC, Intel Xeon).", "r²SCAN relaxation, 128 runs (168 atoms): 427 to 2,432 s each on 16 vCPUs (AMD EPYC, Intel Xeon).", "HSE06 single point, 4 runs (168 atoms): 837 to 1,033 s each on 16 vCPUs (AMD EPYC)."]}